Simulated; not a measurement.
{"formula": "BaMn3(PO4)3", "space_group": "Imma", "property": "orbital make-up of the electronic states", "method": {"name": "r²SCAN+U (U = 1.7 eV on Mn), with Löwdin's projections of the states", "program": "our DFT code", "known_error": "In our tests on eleven compounds of Cr to Ni, VASP's U, which acts on other orbitals than our DFT code's, gave the d states 1 to 9 points more of the valence edge, in one made the lowest empty state another band's, and moved the d states' centre up by up to 0.4 eV and the anion's p down by up to 0.6 in the five where those were compared, while another choice of orbitals often changes a share by 10 to 60% of itself."}, "notes": ["Our DFT code projects the states on free atoms' orbitals, made orthogonal by Löwdin's method, and our own script averages over energy, so counts and shares are approximate.", "A shell's centre is the mean energy of the middle 80% of its filled states, over all its element's atoms, and its marks are the means around their 10% and 90% points. Its count includes its share of the bonds, so a formally empty shell has one too.", "What a shell has below the lowest energy that is counted, as in the 2s bands of N, O and F, is left out, so its count can be short.", "Energies are from the valence-band top, and states are counted down to −12 eV, or −17 for Ba 5p. A shell may have gaps between its marks, so its centre is a mean and needn't be a level. Weight in a distant band can pull a mark far out, and the centre too.", "The U lowers the filled states of the shell that it acts on and raises the empty ones, so these figures depend on its size.", "The shares of the highest filled and the lowest empty state are means over any states that are degenerate with them. Those within 0.3 eV can differ, since a flatter band nearby can outweigh that state.", "The rest of the states lies in shells that aren't named, such as most elements' outer s, or in no orbital, as between the atoms. Most metals' empty p shells aren't projected on, so their neighbours' counts and shares take in part of that weight.", "The empty d shell of Ba is projected on for the shares, and not for the counts.", "The d shell of Ba is wide enough to take in part of the neighbours' states, so its weight in the filled states can be too high.", "These states are calculated without spin–orbit coupling, which would split Ba 5p.", "The remaining notes are on the crystal's structure and ground state.", "In our tests on oxides of divalent Mn or Ni, the gap in r²SCAN with a U was mostly too narrow, by up to 1.8 eV.", "r²SCAN+U can choose the wrong magnetic order, or give one to a crystal that really has none."], "caution": "The crystal's structure or ground state is in some doubt; see the notes after the results.", "values": {"filled_shells": {"Ba 5p": {"electrons_per_atom": 5.9, "centre_eV": -11.33, "lower_mark_eV": -11.4, "upper_mark_eV": -9.8}, "Mn 3d": {"electrons_per_atom": 5.1, "centre_eV": -2.9, "lower_mark_eV": -6.0, "upper_mark_eV": -0.6}, "P 3p": {"electrons_per_atom": 1.1, "centre_eV": -6.24, "lower_mark_eV": -7.4, "upper_mark_eV": -3.4}, "O 2p": {"electrons_per_atom": 5.1, "centre_eV": -4.11, "lower_mark_eV": -7.5, "upper_mark_eV": -1.7}}, "shares_within_0.3_eV_of_the_valence_band_top_percent": {"Mn 3d": 53, "O 2p": 43, "P 3p": 1, "the rest": 4}, "shares_within_0.3_eV_of_the_conduction_band_bottom_percent": {"Mn 3d": 54, "O 2p": 37, "P 3p": 2, "the rest": 7}, "shares_of_the_highest_filled_state_percent": {"Mn 3d": 50, "O 2p": 48, "the rest": 2}, "shares_of_the_lowest_empty_state_percent": {"Mn 3d": 56, "O 2p": 34, "P 3p": 2, "the rest": 7}, "other_spins_edge_below_the_valence_band_top_eV": 1.35, "other_spins_edge_above_the_conduction_band_bottom_eV": 2.95, "top_and_bottom_have_opposite_spins": false}, "structure": {"cell": {"a": 10.407, "b": 14.005, "c": 6.729}, "sites": [["Ba", "4e", 0, 0.25, 0.3871], ["Mn", "4a", 0, 0, 0], ["Mn", "8g", 0.25, 0.6322, 0.25], ["P", "4e", 0, 0.25, 0.8995], ["P", "8g", 0.25, 0.0707, 0.25], ["O", "8h", 0, 0.1598, 0.0263], ["O", "8i", 0.1183, 0.25, 0.7581], ["O", "16j", 0.1381, 0.0018, 0.7999], ["O", "16j", 0.2113, 0.1304, 0.4287]], "relaxed_in": "r²SCAN+U (U = 1.7 eV on Mn)", "starting_structure": "a measured one from the Crystallography Open Database"}, "ground_state": {"method": "r²SCAN+U", "program": "our DFT code", "energy_above_hull_meV_per_atom": 0, "magnetic_order": "ferromagnetic", "kind_of_order_is_decided_in_this_method": false}, "notes_on_the_results": {"notes": ["The highest energy at which Ba 5p holds most of the states is −11.20 eV, and the next band begins 1.40 eV above that.", "The remaining notes are on the crystal's structure and ground state.", "The magnetic order is undecided, since the lowest states are too close to rank with confidence.", "The gap depends on the order: in r²SCAN+U and on the same k-points, another state, with opposed spins and no net moment, has a gap that is 0.09 eV wider.", "The electrons with a U may settle in several states, and this is the lowest that a search found in this cell."]}, "run_times": {"this_property": ["Our DFT code, r²SCAN+U single point with density of states, 2 runs (38 atoms, 5×5×5 k-mesh, 10×10×10 k-mesh for the density of states, spin-polarised): 4.3 to 4.7 min each on 16 vCPUs (AMD EPYC).", "Of these, the runs added for the analysis of the shells (methods run: r²SCAN+U) used 75 vCPU-minutes.", "Of these, the runs added for the analysis of the band edges (methods run: r²SCAN+U) used 69 vCPU-minutes.", "A calculation may also rest on runs that weren't added for it."]}}